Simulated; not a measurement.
{"material": "amorphous Zn₇₄Hf₁₅Sn₁₁ oxide", "family": "amorphous oxide semiconductors", "design": {"base": "Zn", "second": "Sn", "second_percent": 11, "third": "Hf", "third_percent": 15, "fourth": null, "fourth_percent": 0}, "nominal_atomic_percent": {"Hf": 6.64, "O": 55.75, "Sn": 4.87, "Zn": 32.74}, "method": "The learned potential PET-MAD-S 1.6 cooled 6 melts of about 101 atoms (starting temperature 2300 to 2700 K) at 57 to 150 K/ps, with its pressure corrected to DFT's, to 45% of their starting temperature, and then to 300 K in a few ps. r²SCAN+rVV10 then relaxed each glass's atoms and volume at 0 K. Springs kept the hot anions from pairing. So fast a quench leaves more disorder than a real glass has, and the composition may really crystallise or unmix. VASP then calculated the cells in r²SCAN+rVV10 at one k-point, without spin. A cell counts as relaxed if no force is over 0.15 eV/Å. A learned potential proposes how the ions follow a strain or a field, and directions in which it slides are pinned. That can leave one cell's modulus a fifth too high. The moduli are Voigt's averages, an upper bound. Neighbours are counted within 1.32 times the cation's usual distance to its three nearest anions, and their means are over the cations. The mean bond length averages each kind of bond's median. The formation energy is from the elements' crystals and molecules, whose runs had their own cutoff and k-meshes, with no correction. The electrons' responses are plain r²SCAN's. ε∞ is from our DFT code, by perturbation theory on a 3×3×3 mesh, with the cells as VASP had relaxed them. The ions' part of κ is VASP's, with Born charges from a finite field at one k-point. The spectrum is VASP's, of independent electrons on a 3×3×3 mesh, with the empty bands raised by HSE06's shift. Tauc's line is fitted where α is 30,000 to 200,000 per cm, and no gap is given where it ends well below the cells' lowest transitions. The index is at 633 nm, from our DFT code's ε∞, with that spectrum's dispersion.", "check_against_measurements": {"summary": "Against measurements on dense films and bulk glasses of oxides and oxynitrides, this method's mean error, and its root-mean-square error in a change, were: density 1% low and 5% (45 cases); Young's modulus 18% low and 21% (29 cases); index 1% high and 3% (34 cases); dielectric constant κ 3% low and 37% (76 cases); Tauc gap 13% low and 23% (31 cases, and 1 with no value). Over amorphous materials of all sorts, they were 1% high and 2% for 50 bond lengths, and 1% high and 13% for 53 coordination numbers. No formation energy or thermal conductivity was compared. Those cases had ε∞ from VASP's finite field at one k-point, so the index and κ with our DFT code's ε∞ haven't been compared with measurements.", "properties": {"density": {"bar": "met", "least_change_taken_as_resolved": "12%"}, "Young's modulus": {"bar": "missed, with an error in a change of 21% (23% among films), against a bar of 11% and 64% for predicting no change", "least_change_taken_as_resolved": "26%"}, "refractive index": {"bar": "missed, with an error in a change of 4.1% among films, against a bar of 3.5% and 19% for predicting no change", "least_change_taken_as_resolved": "7%"}, "dielectric constant κ": {"bar": "missed, with an error in a change of 37% (45% among films), against a bar of 15% and 90% for predicting no change", "least_change_taken_as_resolved": "57%"}, "mean bond length": {"bar": "missed, with an error in a change of 2.7% among films, against a bar of 2% and 22% for predicting no change", "least_change_taken_as_resolved": "4%"}, "mean coordination number": {"bar": "missed, with an error in a change of 13% (15% among films), against a bar of 10% and 69% for predicting no change", "least_change_taken_as_resolved": "17%"}}}, "density_g_per_cm3": {"mean": 6.598, "standard_error": 0.051, "cells": 6}, "youngs_modulus_gpa": {"mean": 109.777, "standard_error": 3.916, "cells": 6}, "refractive_index": {"mean": 2.09, "standard_error": 0.011, "cells": 4}, "static_dielectric_constant": {"mean": 15.705, "standard_error": 0.839, "cells": 4}, "mean_coordination": {"mean": 4.731, "standard_error": 0.026, "cells": 6}, "mean_bond_length_angstrom": {"mean": 2.021, "standard_error": 0.002, "cells": 6}, "formation_energy_ev_per_atom": {"mean": -2.009, "standard_error": 0.012, "cells": 6}, "reuss_lower_bound_on_youngs_modulus_gpa": 101.48, "neighbours": {"Hf": {"O": {"number": 6.0, "median_distance_angstrom": 2.093}}, "O": {"Hf": {"number": 0.71, "median_distance_angstrom": 2.093}, "Sn": {"number": 0.512, "median_distance_angstrom": 2.066}, "Zn": {"number": 2.53, "median_distance_angstrom": 1.992}}, "Sn": {"O": {"number": 5.767, "median_distance_angstrom": 2.066}}, "Zn": {"O": {"number": 4.318, "median_distance_angstrom": 1.992}}}, "notes_on_the_results": {"remarks": ["1 of the 6 melts showed Bragg peaks at first, and ended amorphous only when cooled again, faster.", "HSE06's highest filled and lowest empty levels at Γ, which may be a defect's, lie 2.93, 3.02, 2.96, 2.81 eV apart in the cells. It puts the six levels on each side of the gap 1.25 eV further apart, on average, than r²SCAN does.", "No Tauc gap is given, since the fitted line ends below the cells' lowest transitions.", "The cells' own indices are 2.064, 2.103, 2.111, 2.084, and those cells' mean density is 6.582 g/cm³."]}, "run_times": ["r²SCAN response to a field in our DFT code, 4 runs (99 to 102 atoms): 33 to 38 s each on one H100."]}